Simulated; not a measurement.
{"step": "Ru(PhEt)(chd)* → Ru(chd)* + PhEt*", "covered_by": "PhEt*, 1 in the cell, or 0.6 a nm²", "abbreviations": {"PhEt": "ethylbenzene, C8H10", "chd": "1,3-cyclohexadiene, C6H8"}, "face": "Ru(0001)", "about": "Part of a network of reactions for the thermal atomic layer deposition of Ru on itself. The slab was cut from the crystal at rev-vdW-DF2's lattice (a = 2.711, c = 4.276 Å), and is 6.4 Å thick, with its lowest 50% of atoms held. In rev-vdW-DF2's tests of this slab with Cl, CO and an adatom, a finer k-mesh than the energies' moved an energy of adsorption by up to 0.01 eV (0.5%), a wider cell (where the site was the same) by 0.01 eV (0.6%), and more held layers by 0.07 eV (3.3%), where the percentages are of those energies' mean size.", "method": "Plane-wave PAW DFT in our DFT code. rev-vdW-DF2 made the structures and vibrations, from starts that learned potentials proposed, and r²SCAN+rVV10, optB88-vdW and RPBE are single points on those structures. optB88-vdW is close kin to rev-vdW-DF2, so their agreement shows little. RPBE has no dispersion, so it binds large fragments too weakly, to the slab and to each other. A star marks what is adsorbed. Energies are electronic, with no zero-point energy unless they say so. PET-MAD ran with D3 dispersion. The slab is Ru100, with its lowest 50 atoms held, in a cell of 1.59 nm² by 27.5 Å, with a dipole correction. Its k-mesh is 2×2 shifted for structures and 3×3 shifted for energies, which are extrapolated from a Gaussian smearing of 0.2 eV. Each energy had a search for lower electronic states. rev-vdW-DF2's also tested for a magnet, and the other methods have spin only where it found one. In a bond or a structure the slab's atoms are marked (s) and the layer's (l), and z is from the slab's highest atom under the layer alone. Atoms count as bonded within 1.22 times the sum of their covalent radii plus 0.1 Å, and hollows of different stacking aren't told apart. Wavenumbers are with the slab held still, so by the reduced mass the stretch of a bond to one of its atoms is too low, by up to about half where that atom is much the lighter. The layer is held still too, so the stretch of a heavy atom's bond to one of its light atoms can be several times too low. The layer's copies are spectators, and whatever the equation names is added to them. Every structure has that same count, which stay whole on the slab but are arranged anew, and its energy is taken against the layer alone, as its own search arranged it, which needn't be the lowest way. What is added can squeeze the spectators into the rest of a small cell, which can cost more than on a wide face at this coverage. Only a metal atom that is added, bare or in a complex, may bond to spectators, and not if one of its ligands is their like. Any other bond to one counts as another species, and so as another step. Whether such a layer would form, or last at a process's temperature, isn't tested here. Each reactant and product is at its lowest found, in a cell of its own with the whole layer. But Ru(PhEt)(chd)* was sought by landing the free molecule, so a lower form may lie behind a barrier. A path may pass through such a form, and the values still count from the given one.", "the_layer_alone_in_rev-vdW-DF2": {"copies_by_their_bonds": {"C to 1 Ru (×5)": 1}}, "search": "The learned potential PET-MAD began 32 scans, tried tops in 48 further arrangements of the spectators, and refined the lowest. DFT tried 4 of its lowest paths, and a lower one may exist. Moves between sites, of the spectators too, are taken to be faster than the step.", "known_errors": ["Against 15 barriers of small molecules on Ru, Rh, Ir and NiAl, derived from measurements (three are those of functionals that match molecular beams, one of them RPBE), the mean absolute error was 0.41 eV (46% of the mean size) in rev-vdW-DF2, 0.50 (55%) in r²SCAN+rVV10, 0.35 (39%) in optB88-vdW and 0.16 (18%) in RPBE. On average rev-vdW-DF2 put the 7 from the gas 0.56 eV (77%) too low, the 5 splittings on the surface 0.29 eV (31%) too low and the 3 recombinations 0.28 eV (22%) too high. In rev-vdW-DF2, 29 differences between them of over 0.2 eV (0.87 on average) were 58% off, and 86% had the right sign. So rev-vdW-DF2 missed our pass mark (0.2 eV and 25%, with differences under 50% off and 85% right in sign). RPBE met it. Trends between faces are barely tested. No measured case had a halogen, a precursor or a large ligand, or was on Mo or a silicide.", "In all 26 whole reactions that were checked against tabulated enthalpies (of metal halides, carbonyls and RuO₄), all four methods put the way from the gaseous precursor to the film too far uphill, by a mean 1.6 to 1.9 eV a molecule (47% to 57% of the mean size). Their spread doesn't show this error, and how it's shared among the steps is unknown.", "That check is of clean faces. Among spectators only two values were checked, water's binding among O on Ru and CO's barrier to burning among O on Rh (with 0.44 of a layer, against the measured 0.5), and the mean absolute error was 0.18 eV (20% of the mean size) in rev-vdW-DF2, 0.33 (37%) in r²SCAN+rVV10, 0.18 (21%) in optB88-vdW and 0.27 (30%) in RPBE. These are too few for a pass.", "A lower arrangement may exist. A fragment that is no step's reactant has seldom had such a start.", "Of 161 random states and tops on covered faces, a search twice as long from another seed found one lower by over 0.1 eV for 29 (18%), by 1.12 eV at most, and only a higher one for 25. It found one for 1 of the 2 that had none.", "In 14 random cases with no spin in the narrower cells, VASP's r²SCAN+rVV10 gave the saddles' heights over their two ends within 0.008 eV of this program's on average (1.0% of their mean size), and 0.04 eV at worst."], "outcome": "The top is a saddle that was converged on DFT's forces, with a negative curvature along its mode. DFT relaxations from its two sides gave the structures before and after it. Those could stop at 0.05 eV/Å, so either may be a shelf and no true minimum. It's the highest point of a path of several stages, not all of which DFT followed.", "top_above_the_reactants_eV": {"covered": {"rev-vdW-DF2": 1.04, "r²SCAN+rVV10": 1.04, "optB88-vdW": 0.97, "RPBE": 1.33, "range": "0.36 eV, 33% of their mean size (0.07 eV without RPBE)"}}, "top_above_the_free_molecule_eV": {"covered": {"rev-vdW-DF2": -0.62, "r²SCAN+rVV10": -1.03, "optB88-vdW": -0.65, "RPBE": 2.14, "range": "3.17 eV, 286% of their mean size (0.41 eV without RPBE)", "signs": "differ, but only by RPBE's"}}, "rates": {"about": "By transition-state theory, at kT/h over the highest in free energy of the top and the two sides, with no tunnelling, diffusion or count of equivalent paths. Where two fragments meet, a constant is per site, and is to be multiplied by both coverages. The adsorbate's atoms vibrate harmonically on a rigid slab, with imaginary modes and those under 50 cm⁻¹ raised to that, which understates the entropy of what is loosely bound. They leave out the layer's own vibrations and the entropy of its arrangements. The products apart have no energy here, so no rise to them is counted.", "°C": [200, 300, 400], "forward": {"rev-vdW-DF2_zero_point_change_to_the_top_eV": -0.12, "rev-vdW-DF2_prefactor_over_the_top_at_300_°C_per_s": "3.3e+12", "log10_rate_constant_per_s": {"rev-vdW-DF2": [2.7, 4.4, 5.6], "r²SCAN+rVV10": [2.6, 4.4, 5.6], "optB88-vdW": [3.4, 5.0, 6.2], "RPBE": [-0.5, 1.8, 3.4], "range": [3.9, 3.2, 2.8], "range_without_RPBE": [0.8, 0.6, 0.6]}}, "from_the_gas": {"about": "Of an ideal gas that is trapped at every collision, and then either leaves or takes this step, on 15 sites a nm². It assumes a free way to where the path begins, which may be a ready hole in the layer, so the real chance may be orders of magnitude lower.", "collisions_per_site_and_s_at_10_Pa": [4800.0, 4300.0, 4000.0], "log10_chance_per_collision_if_the_way_in_is_free": {"rev-vdW-DF2": [0.0, 0.0, -0.2], "r²SCAN+rVV10": [0.0, 0.0, 0.0], "optB88-vdW": [0.0, 0.0, -0.1], "RPBE": [-26.8, -23.0, -20.3], "range": [26.8, 23.0, 20.3], "range_without_RPBE": [0.0, 0.0, 0.2]}}}, "in_rev-vdW-DF2": {"apart": {"Ru(PhEt)(chd)*": "C to 1 Ru (×4)"}, "along_the_path": {"before": {"eV_against_the_top_on_the_structures_mesh": -0.02, "parting_Ru1–C14_Å": 2.11, "bonded": "H to 1 Ru; C to 1 Ru (×5)"}, "top": {"eV_against_the_top_on_the_structures_mesh": 0.0, "parting_Ru1–C14_Å": 2.15, "bonded": "H to 1 Ru; C to 1 Ru (×5)"}, "after": {"eV_against_the_top_on_the_structures_mesh": -2.35, "parting_Ru1–C14_Å": 3.62, "bonded": "Ru to 3 Ru; H to 1 Ru; C to 1 Ru (×4)"}}, "at_the_top": {"bonds_to_the_slab_Å": {"H8–Ru(s)": [1.99], "C10–Ru(s)": [2.19], "C12–Ru(s)": [2.49], "C14–Ru(s)": [2.14], "C16–Ru(s)": [2.48], "C18–Ru(s)": [2.16]}, "own_bonds_Å": {"C2–C6": 1.52, "C6–H8": 1.15, "C6–C9": 1.51, "C9–C10": 1.44, "C10–C12": 1.45, "Ru1–C14": 2.15, "C12–C14": 1.44, "Ru1–H15": 1.88, "C14–H15": 1.18, "Ru1–C16": 2.49, "C14–C16": 1.46, "C9–C18": 1.45, "C16–C18": 1.46, "Ru1–C20": 2.1, "Ru1–C22": 2.11, "C20–C22": 1.43, "Ru1–C24": 2.11, "C22–C24": 1.44, "C24–C26": 1.52, "C26–C29": 1.54, "Ru1–C32": 2.11, "C20–C32": 1.44, "C29–C32": 1.51}, "bader_charge_e": -0.45, "bader_charges_e": {"Ru1": 0.44, "C2": 0.02, "C6": 0.02, "C9": -0.06, "C10": -0.1, "C12": -0.11, "C14": -0.28, "C16": -0.2, "C18": -0.11, "C20": -0.11, "C22": -0.12, "C24": -0.08, "C26": 0.03, "C29": 0.05, "C32": -0.09}, "work_function_eV": {"the_layer_alone": 4.48, "with_it": 3.85}, "wavenumbers_cm-1": "38i 45 48 52 66 68 78 96 111 129 165 167 223 252 254 259 302 351 411 416 421 436 451 491 503 514 539 565 597 604 682 693 713 749 763 765 775 800 806 813 835 857 872 878 898 947 959 972 979 991 1003 1040 1046 1059 1071 1083 1113 1121 1139 1160 1184 1212 1238 1244 1283 1291 1299 1306 1324 1342 1352 1371 1385 1392 1405 1405 1411 1421 1431 1433 1453 2124 2374 2668 2837 2880 2890 2895 2920 2922 2974 2981 2982 3011 3017 3039 3056 3078 3081", "to_the_nearest_spectators_Å": ["C29–H(l) 2.61"]}}, "notes": ["The clean face's top is no saddle.", "In RPBE the reactant lies above the free molecule at this structure, so barriers and rates from that state mean little there."], "doubts": ["The barrier to getting through the layer from the gas has no estimate here, and may be what limits this step."], "run_times": ["a search for a fragment's layers with the learned potential PET-MAD (208 atoms): 3,954 s on 16 vCPUs (AMD EPYC).", "anneals by molecular dynamics, and relaxations with a learned potential, and not DFT (118 atoms): 92 s on one shared H100.", "relaxations with a learned potential, and not DFT (118 atoms): 2 s on one shared H100.", "rev-vdW-DF2 relaxation of a slab in our DFT code, 5 runs (118 atoms): 200 to 298 s each on 16 vCPUs (AMD EPYC).", "rev-vdW-DF2 single point on a slab in our DFT code, with a search for lower electronic states, 4 runs (118 to 151 atoms): 157 to 1,152 s each on 16 vCPUs (AMD EPYC, Intel Xeon).", "a search for a fragment's poses with the learned potential PET-MAD (133 atoms): 677 s on 16 vCPUs (AMD EPYC).", "a search for a step's saddles with the learned potential PET-MAD, 2 runs (133 to 151 atoms): 3,983 to 4,969 s each on 16 vCPUs (AMD EPYC).", "a search for a fragment's poses among spectators with the learned potential PET-MAD (151 atoms): 632 s on 16 vCPUs (AMD EPYC).", "rev-vdW-DF2 search for a saddle and its ends in our DFT code, with the learned potential PET-MAD choosing the steps (151 atoms): 17,569 s on 16 vCPUs (Intel Xeon).", "r²SCAN+rVV10 single point on a slab in our DFT code, with a search for lower electronic states, 2 runs (118 to 151 atoms): 994 to 1,246 s each on 16 vCPUs (Intel Xeon).", "optB88-vdW single point on a slab in our DFT code, with a search for lower electronic states, 2 runs (118 to 151 atoms): 177 to 201 s each on 16 vCPUs (AMD EPYC, Intel Xeon).", "RPBE single point on a slab in our DFT code, with a search for lower electronic states, 2 runs (118 to 151 atoms): 115 to 368 s each on 16 vCPUs (AMD EPYC, Intel Xeon).", "rev-vdW-DF2 force constants of an adsorbate by finite differences in our DFT code, 6 runs (151 atoms): 1,367 to 3,262 s each on 16 vCPUs (AMD EPYC, Intel Xeon)."]}